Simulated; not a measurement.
{"series": "Core levels of the products of the adsorption of the hydrides of Ge, As, Se and Br on Ru(0001), with a quarter layer of O in hcp hollows (2×2)", "what_changes": "the element", "about": "These values are gathered from the members' own records, and the series may have further members that aren't given here. A pair of members is compared in the methods that have both. The methods disagree on it if two put it in opposite orders, each by more than any stated margin, and it's otherwise too close to tell if one is within that margin. Signs are counted likewise. A percentage is null where the mean size is within the margin. Agreement between methods doesn't show that they're right.", "quantities": [{"quantity": "shift of the named atom's line from the free molecule's, in eV", "methods_and_checks": ["Plane-wave PAW DFT in VASP 6.6.1, as the difference of total energies with and without a core hole, corrected on a surface for the hole's periodic images. Each functional takes the same structure, which r²SCAN+rVV10 in our DFT code relaxed, mostly from a learned potential's proposal. Each element's binding energies are tied to one measured line, so the functionals' agreement on their size shows little, and it's their changes between members that test them. The runs have a frozen core, and on our test molecules r²SCAN's 2p shifts of Al, Si, P and S were on average 6 to 7% larger than all-electron PySCF's, by up to 0.6 eV, and some metals' were off by as large a share or more. A small shift whose initial- and final-state parts nearly cancel can be off by a larger one. A member with unlike atoms of an element gives the sort that its note names. Unless the quantity names an element, that atom can be of another element from one member to the next, as the one that binds comes first. Outside metals each face has its own zero, its vacuum level, so a change of binding energy between faces includes that of their potentials, and spectra wouldn't show it as it stands. Members can differ in their site and coverage, and their own records have the known errors."], "members": [{"member": "GeH4", "note": "3d5/2 of Ge in GeH3, bonded to 3 H, and to 3 Ru of the surface; counted from free GeH4's Ge bonded to 4 H; its sort is unchecked against measurements", "r²SCAN": -2.44, "RPBE": -2.51, "PBEsol": -2.29}, {"member": "AsH3", "note": "3d5/2 of As, bonded to 3 Ru of the surface; counted from free AsH3's As bonded to 3 H; its sort is unchecked against measurements", "r²SCAN": -3.45, "RPBE": -3.45, "PBEsol": -3.11}, {"member": "H2Se", "note": "3d5/2 of Se in HSe, bonded to H, and to 3 Ru of the surface; counted from free H2Se's Se bonded to 2 H; its sort is unchecked against measurements", "r²SCAN": -2.64, "RPBE": -2.71, "PBEsol": -2.42}, {"member": "HBr", "note": "3d5/2 of Br, bonded to 3 Ru of the surface; counted from free HBr's Br bonded to H", "r²SCAN": -3.05, "RPBE": -3.13, "PBEsol": -2.84}], "agreement": {"margin": 0.1, "all methods": {"on_each_member's_sign": {"agree": 4, "disagree": 0}, "on_each_pair's_order": {"agree": 6, "disagree": 0}}, "RPBE against r²SCAN": {"on_each_member's_sign": {"agree": 4, "disagree": 0}, "on_each_pair's_order": {"agree": 6, "disagree": 0}, "mean_difference": -0.055, "mean_absolute_difference_as_percent_of_the_mean_size": 1.9, "mean_absolute_difference_in_changes_between_members_as_percent_of_their_mean_size": 7.0}, "PBEsol against r²SCAN": {"on_each_member's_sign": {"agree": 4, "disagree": 0}, "on_each_pair's_order": {"agree": 6, "disagree": 0}, "mean_difference": 0.23, "mean_absolute_difference_as_percent_of_the_mean_size": 7.9, "mean_absolute_difference_in_changes_between_members_as_percent_of_their_mean_size": 16.9}}}, {"quantity": "shift from the substrate's own line, of a surface atom that the species has changed, in eV", "methods_and_checks": ["Plane-wave PAW DFT in VASP 6.6.1, as the difference of total energies with and without a core hole, corrected on a surface for the hole's periodic images. Each functional takes the same structure, which r²SCAN+rVV10 in our DFT code relaxed, mostly from a learned potential's proposal. Each element's binding energies are tied to one measured line, so the functionals' agreement on their size shows little, and it's their changes between members that test them. The runs have a frozen core, and on our test molecules r²SCAN's 2p shifts of Al, Si, P and S were on average 6 to 7% larger than all-electron PySCF's, by up to 0.6 eV, and some metals' were off by as large a share or more. A small shift whose initial- and final-state parts nearly cancel can be off by a larger one. A member with unlike atoms of an element gives the sort that its note names. Unless the quantity names an element, that atom can be of another element from one member to the next, as the one that binds comes first. Outside metals each face has its own zero, its vacuum level, so a change of binding energy between faces includes that of their potentials, and spectra wouldn't show it as it stands. Members can differ in their site and coverage, and their own records have the known errors."], "members": [{"member": "GeH4", "note": "3d5/2 of surface Ru bonded to H, O and 9 Ru, and to Ge of the species; its sort is unchecked against measurements", "r²SCAN": 0.02, "RPBE": 0.0, "PBEsol": -0.01}, {"member": "AsH3", "note": "3d5/2 of surface Ru bonded to H and 9 Ru, and to As of the species; its sort is unchecked against measurements", "r²SCAN": -0.37, "RPBE": -0.36, "PBEsol": -0.37}, {"member": "H2Se", "note": "3d5/2 of surface Ru bonded to H and 9 Ru, and to Se of the species; its sort is unchecked against measurements", "r²SCAN": -0.35, "RPBE": -0.32, "PBEsol": -0.32}, {"member": "HBr", "note": "3d5/2 of surface Ru bonded to O and 9 Ru, and to Br of the species", "r²SCAN": 0.21, "RPBE": 0.19, "PBEsol": 0.2}], "agreement": {"margin": 0.1, "all methods": {"on_each_member's_sign": {"agree": 3, "disagree": 0, "too_close_to_tell": 1}, "on_each_pair's_order": {"agree": 5, "disagree": 0, "too_close_to_tell": 1}}, "RPBE against r²SCAN": {"on_each_member's_sign": {"agree": 3, "disagree": 0, "too_close_to_tell": 1}, "on_each_pair's_order": {"agree": 5, "disagree": 0, "too_close_to_tell": 1}, "mean_difference": 0.0, "mean_absolute_difference_as_percent_of_the_mean_size": 8.4, "mean_absolute_difference_in_changes_between_members_as_percent_of_their_mean_size": 8.5}, "PBEsol against r²SCAN": {"on_each_member's_sign": {"agree": 3, "disagree": 0, "too_close_to_tell": 1}, "on_each_pair's_order": {"agree": 5, "disagree": 0, "too_close_to_tell": 1}, "mean_difference": -0.0025, "mean_absolute_difference_as_percent_of_the_mean_size": 7.4, "mean_absolute_difference_in_changes_between_members_as_percent_of_their_mean_size": 9.0}}}]}